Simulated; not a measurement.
{"formula": "RuIn3", "space_group": "P4_2/mnm", "property": "relaxed structure and ground state", "method": {"name": "PBEsol", "program": "dft", "in_general": "The crystal is relaxed with density functional theory in a plane-wave PAW code, using PBEsol, a GGA functional, with spin. DFT starts from a learned potential's guess (PET-MAD or PET-OMat) where that lies near the starting structure, and from the starting structure too where the guess goes far. A few collinear magnetic orders are tried wherever a moment survives, and the relaxation keeps the starting symmetry unless such an order lowers it. All this is at 0 K, for perfectly ordered crystals, without zero-point energy, spin–orbit coupling, a Hubbard U or long-range dispersion forces."}, "values": {"volume_Å3_per_atom": 22.05, "density_g_per_cm3": 8.39, "formation_energy_eV_per_atom": -0.15, "band_gap_eV": 0.18, "least_direct_gap_eV": 0.59, "magnetic_order": "none"}, "structure": {"cell": {"a": 6.983, "c": 7.234}, "sites": [["Ru", "4f", 0.1539, 0.1539, 0], ["In", "4c", 0, 0.5, 0], ["In", "8j", 0.3438, 0.3438, 0.2626]], "relaxed_in": "PBEsol", "starting_structure": "a calculated one from the Materials Project", "before_relaxation": {"space_group": "P4_2/mnm", "cell": {"a": 7.029, "c": 7.314}, "sites": [["Ru", "4f", 0.1559, 0.1559, 0], ["In", "4c", 0, 0.5, 0], ["In", "8j", 0.3447, 0.3447, 0.2635]]}}, "notes_on_the_results": {"notes": ["Relaxed RuIn₃: space group P4_2/mnm, 16 atoms in the primitive cell, 22.05 Å³ per atom, 8.39 g/cm³", "Neighbours: Ru has 8 In (2 at 2.65, 2 at 2.67 and 4 at 2.76 Å) and 1 Ru at 3.04 Å. In1 has 2 Ru at 2.65 Å (180° apart) and 8 In (4 at 3.15 and 4 at 3.25 Å). In2 has 3 Ru (1 at 2.67 and 2 at 2.76 Å) and 6 In at 3.09 to 3.43 Å.", "Formation energy: −0.150 eV per atom, from hcp Ru (space group P6_3/mmc) and tetragonal In (space group I4/mmm).", "Magnetism: no moments survive from a start with parallel spins.", "Band gap (PBEsol): 0.18 eV, indirect, from a point near k = (0.44, 0.43, 0.5) to a point near k = (0, 0, 0.4). The least direct gap is 0.59 eV, at a point near k = (0.4, 0.4, 0). Here k is in the reciprocal axes of the conventional cell."]}, "run_times": {"this_calculation": ["PBEsol single point, 5 runs (16 atoms): from 6 s (36 k-points, light settings) to 12 s (108 k-points) on 4 vCPUs (AMD EPYC), summing to 50 s.", "PBEsol relaxation (16 atoms, 48 k-points, 4 steps): 14 s on 4 vCPUs (AMD EPYC).", "PBEsol single point with band energies (16 atoms, 108 k-points, bands at 60 k-points): 16 s on 16 vCPUs (Intel Xeon).", "PBEsol single point with band energies, 2 runs (16 atoms, 108 k-points): 8 s (bands at 10 k-points) and 11 s (bands at 20 k-points) on 4 vCPUs (AMD EPYC).", "Together these used 9.8 vCPU-minutes."]}}